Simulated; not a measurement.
{"subject": "A step of wet etching: the Si–N bond of Si(NHSiH₃)₂(NH₂)–NH₂, attacked in water by water, helped by H₃PO₄, with 3 further water molecules", "context": "The cluster is a free molecule that stands for one site of silicon nitride, with no lattice to hold it. The etchant is met in hot phosphoric acid. Clusters and etchants are crossed systematically, so this needn't be a workable etch, and one step's rate isn't a film's etch rate.", "cluster_smiles": "N[Si:1](N[SiH3])(N[SiH3])[NH2:2]", "etchant_smiles": "[OH2:3].OP(O)(O)=O", "numbered_atoms": "1 is the centre, 2 leaves it, and 3 or an atom like it attacks. Protons on N, O, S and halogens are free to move, so the names are of the starting forms.", "total_charge": 0, "method": {"search": "A learned potential (OrbMol-v2), with a correction for the solvent that we fitted to DFT, searched at random for the complexes, intermediates and saddles, with protons passing directly or by way of the other molecules. It kept only paths on which the named etchant breaks the named bond, though a water may bind the centre too, and which leave the cluster's other bonds whole. So an attack by another of the molecules, on another bond or on a capping group may be faster. Most of that search ran on a quicker network that we taught to copy the potential, which then refined the lowest. All structures are closed shells, so no path by way of radicals, or of the solid's own electrons and holes, was searched.", "structures_and_vibrations": "B3LYP-D4 in PySCF, in a C-PCM continuum of water with SMD's radii (but at least 2 Å for metals), then converged the lowest candidates, followed each saddle downhill to both its ends by relaxations in short steps, and gave the vibrations, by differences of its forces. Its basis is def2-SVP on H to F, and def2-TZVP on heavier atoms without the main groups' f functions, with diffuse functions on N, chalcogens and halogens. Every structure, vibration and energy here is from DFT or beyond. ", "energies": "Final energies are single points by PySCF, in the def2-TZVPD basis with density fitting, in SMD's continuum of water at 25 °C, with SMD18's radii for Br and I and at least 2 Å for each metal. Elements past Kr have def2's scalar-relativistic core potentials, and there is no other relativity, no spin–orbit coupling and no counterpoise correction. The second continuum is C-PCM, with 1.2 times the van der Waals radii (1.32 Å for H, and at least 2.4 Å for metals) and no surface tensions. The values in a vacuum are on the same structures. There most ions with two or more negative charges don't bind their last electrons, which only the basis holds in. CCSD(T) is a composite estimate of its basis limit in a vacuum, with ωB97M-V's solvation energy added: Hartree–Fock in quadruple zeta, MP2's correlation extrapolated from triple and quadruple zeta (both by PySCF), and Psi4's DLPNO-CCSD(T) less its local MP2 in triple zeta, with its normal cut-offs, but for a tight one on pairs and looser ones on triples. The bases are jun-cc-pV(n+d)Z for H, B to F and Al to Cl, cc-pwCVnZ for the d block, and aug-cc-pwCVnZ less its highest diffuse shell for the heavier p block, with core potentials from Cu on. The d block's outer cores and the heavier p block's d shells are correlated, and other cores are frozen. On 14 small reactions of ours, the local approximation was 0.014 eV (0.6% of their mean size) from canonical CCSD(T) on average, and at most 0.04 eV (3%), and bound every complex a little too weakly.", "charges_and_bond_orders": "Charges, Wiberg's bond orders (both in intrinsic atomic orbitals) and frontier levels are ωB97M-V's in SMD. Atoms are numbered by their lines in that point's own structure, and angles are in degrees.", "free_energies": "A free energy adds to each method's energy the zero-point and thermal terms of a rigid rotor and harmonic oscillator, with Grimme's free-rotor entropy for soft modes, at 1 mol/L. Each state is the lowest arrangement that was found for it, with no symmetry number or entropy of conformers, so values are for one bond. Changes of conformer and of hydrogen bonds, the moves of protons away from an intermediate's centre or within the reactants' and products' complexes, and a metal's uptake of water are all taken to be fast.", "barriers_and_rates": "The barrier is the largest rise in free energy along the path, from the separate reactants, their complex, or any intermediate that is reached before that rise's top. B3LYP-D4, with estimated thermal terms, judges which minima off the path are so reached. But where such a minimum seemed deep enough to raise the barrier, and its way in lay within about 30 kJ/mol of that top, ωB97M-V at 25 °C settles it for all methods. Every method's barrier is along the path that is lowest by ωB97M-V, which needn't be its own lowest. Rates are Eyring's, with no tunnelling or recrossing. The continuum is that of pure water at 25 °C at every temperature, which is a rough stand-in for a hot or concentrated bath, and its own entropy is counted in the energy. Bringing molecules together costs a gas's entropy here, so a barrier from the separate reactants probably grows too fast with temperature, by roughly 15 kJ/mol in 100 K, and these rates give no reliable activation energy. One sort of minimum off the path doesn't count towards the barrier: one with another of the molecules on its centre, if breaking the named bond from there was found to be clearly easier than returning to the path."}, "known_errors": "These calculations missed their check against measurements, in every method. On 31 measured rates of molecules in water, ωB97M-V's barriers are 13 kJ/mol (17%) off on average, which is over a hundredfold in rate. It orders 49 of 53 clearly different pairs of molecules' rates rightly, but its differences are about as far off as the measured ones are large. Against 19 etch rates of Si, Ge and their compounds, each taken as one site's barrier, it's 27 kJ/mol (30%) off, and orders only 16 of 21 clear pairs rightly, so it doesn't predict selectivities. Its 22 activation energies are 30 kJ/mol (51%) too low on average. No molecule tested an oxidation, fluoride's attack on Si, or any bond of Si or Ge but Si–O, and nothing tested HfO₂, ZrO₂, a low-k film or any III–V compound but AlN. For Si–N bonds, ωB97M-V's barriers are 38 kJ/mol (40%) too low on average against six etch rates of silicon nitride, and they wrongly make it faster than silica in dilute HF. Water's own path also runs in such a bath, so a barrier above water's doesn't mean that this etchant slows the step. In our own tests, three new searches in place of the one, with an earlier and less thorough way of following them up, moved 102 barriers by 4 kJ/mol (6%) on average, 13 of them by over 10, and by at most 26. Converging and vibrating the structures again in a triple-zeta basis on every atom moved 21 smaller cases' barriers by 1.2 kJ/mol (1.4%) on average, and by at most 4. The forces leave out the grid's response. Adding it, on a finer grid, moved 34 structures' free energies by 0.3 kJ/mol on average (0.4% of a typical barrier), and by at most 3.", "separate_reactants": {"about": "The zero of every level is the cluster alone at 1 mol/L, and the etchant together with its waters at 1 mol/L, each in the continuum.", "cluster": {"centre": "Si2", "centre's_charge": 1.74, "centre's_neighbours": [{"atoms": "Si2–N3", "group": "NH₂, which leaves", "length_ang": 1.723, "bond_order": 0.78, "charge": -1.05, "hydrogen_bonds_accepted": 0}, {"atoms": "Si2–N1", "group": "NH₂", "length_ang": 1.717, "bond_order": 0.82, "charge": -1.05, "hydrogen_bonds_accepted": 0, "angle_from_the_leaving_atom": 124}, {"atoms": "Si2–N4", "group": "NH(Si)", "length_ang": 1.727, "bond_order": 0.76, "charge": -1.2, "hydrogen_bonds_accepted": 0, "angle_from_the_leaving_atom": 103}, {"atoms": "Si2–N6", "group": "NH(Si)", "length_ang": 1.727, "bond_order": 0.76, "charge": -1.2, "hydrogen_bonds_accepted": 0, "angle_from_the_leaving_atom": 103}], "highest_filled_eV": -9.36, "lowest_empty_eV": 0.837}, "etchant_with_its_waters": {"molecules": "H₃PO₄ + 4 H₂O", "highest_filled_eV": -11.133}}, "mechanism": "associative: the centre takes a new group, and the bond breaks afterwards", "lowest_path_found": [{"point": "the reactants' complex", "molecules": "Si₃H₁₃N₄⁺ + H₂PO₄⁻ + 4 H₂O", "free_energy_at_25_C_kJ_per_mol": {"PBE0-D3(BJ)": -12.8, "r²SCAN-D4": -7.7}, "energy_without_thermal_terms_by_ωB97M-V_kJ_per_mol": -70.8, "centre": "Si2", "centre's_charge": 1.77, "centre's_neighbours": [{"atoms": "Si2–N7", "group": "NH₂, which leaves", "length_ang": 1.722, "bond_order": 0.8, "charge": -1.01, "hydrogen_bonds_accepted": 1}, {"atoms": "Si2–N1", "group": "NH₃", "length_ang": 1.831, "bond_order": 0.57, "charge": -0.81, "hydrogen_bonds_accepted": 0, "angle_from_the_leaving_atom": 101}, {"atoms": "Si2–N3", "group": "NH(Si)", "length_ang": 1.697, "bond_order": 0.85, "charge": -1.18, "hydrogen_bonds_accepted": 0, "angle_from_the_leaving_atom": 109}, {"atoms": "Si2–N5", "group": "NH(Si)", "length_ang": 1.698, "bond_order": 0.84, "charge": -1.2, "hydrogen_bonds_accepted": 0, "angle_from_the_leaving_atom": 120}]}, {"point": "saddle 1", "what": "Between the two ends of its descents, Si2–O9 forms.", "unstable_mode_per_cm": "75i", "that_mode_mostly_changes": ["Si2–O9"], "free_energy_at_25_C_kJ_per_mol": {"PBE0-D3(BJ)": 11.9, "r²SCAN-D4": 13.4}, "energy_without_thermal_terms_by_ωB97M-V_kJ_per_mol": -60.8, "centre": "Si2", "centre's_charge": 1.73, "centre's_neighbours": [{"atoms": "Si2–N7", "group": "NH₂, which leaves", "length_ang": 1.729, "bond_order": 0.81, "charge": -0.99, "hydrogen_bonds_accepted": 1}, {"atoms": "Si2–N1", "group": "NH₃", "length_ang": 1.861, "bond_order": 0.54, "charge": -0.78, "hydrogen_bonds_accepted": 0, "angle_from_the_leaving_atom": 110}, {"atoms": "Si2–N3", "group": "NH(Si)", "length_ang": 1.751, "bond_order": 0.73, "charge": -1.19, "hydrogen_bonds_accepted": 0, "angle_from_the_leaving_atom": 100}, {"atoms": "Si2–N5", "group": "NH(Si)", "length_ang": 1.712, "bond_order": 0.82, "charge": -1.16, "hydrogen_bonds_accepted": 0, "angle_from_the_leaving_atom": 131}, {"atoms": "Si2–O9", "group": "O(P)", "length_ang": 2.247, "bond_order": 0.22, "charge": -1.01, "hydrogen_bonds_accepted": 0, "angle_from_the_leaving_atom": 82}]}, {"point": "intermediate 1", "what": "an adduct", "molecules": "Si₃H₁₅PN₄O₄ + 4 H₂O", "free_energy_at_25_C_kJ_per_mol": {"PBE0-D3(BJ)": -32.5, "r²SCAN-D4": -32.9}, "energy_without_thermal_terms_by_ωB97M-V_kJ_per_mol": -113.9, "centre": "Si2", "centre's_charge": 1.71, "centre's_neighbours": [{"atoms": "Si2–N7", "group": "NH₂, which leaves", "length_ang": 1.745, "bond_order": 0.77, "charge": -1.0, "hydrogen_bonds_accepted": 1}, {"atoms": "Si2–N1", "group": "NH₃", "length_ang": 2.021, "bond_order": 0.41, "charge": -0.77, "hydrogen_bonds_accepted": 0, "angle_from_the_leaving_atom": 88}, {"atoms": "Si2–N3", "group": "NH(Si)", "length_ang": 1.735, "bond_order": 0.76, "charge": -1.18, "hydrogen_bonds_accepted": 0, "angle_from_the_leaving_atom": 121}, {"atoms": "Si2–N5", "group": "NH(Si)", "length_ang": 1.762, "bond_order": 0.71, "charge": -1.16, "hydrogen_bonds_accepted": 1, "angle_from_the_leaving_atom": 120}, {"atoms": "Si2–O13", "group": "O(P)", "length_ang": 1.815, "bond_order": 0.47, "charge": -0.96, "hydrogen_bonds_accepted": 0, "angle_from_the_leaving_atom": 94}]}, {"point": "saddle 2", "what": "Between the two ends of its descents, H36 moves from O15 to N7 and H38 moves from O16 to O15.", "unstable_mode_per_cm": "615i", "that_mode_mostly_changes": ["O15–H38", "O16–H38"], "free_energy_at_25_C_kJ_per_mol": {"PBE0-D3(BJ)": -23.6, "r²SCAN-D4": -25.8}, "energy_without_thermal_terms_by_ωB97M-V_kJ_per_mol": -89.1, "centre": "Si2", "centre's_charge": 1.71, "centre's_neighbours": [{"atoms": "Si2–N7", "group": "NH₂, which leaves", "length_ang": 1.755, "bond_order": 0.75, "charge": -0.98, "hydrogen_bonds_accepted": 1}, {"atoms": "Si2–N1", "group": "NH₃", "length_ang": 2.037, "bond_order": 0.4, "charge": -0.77, "hydrogen_bonds_accepted": 0, "angle_from_the_leaving_atom": 87}, {"atoms": "Si2–N3", "group": "NH(Si)", "length_ang": 1.733, "bond_order": 0.77, "charge": -1.17, "hydrogen_bonds_accepted": 0, "angle_from_the_leaving_atom": 122}, {"atoms": "Si2–N5", "group": "NH(Si)", "length_ang": 1.773, "bond_order": 0.7, "charge": -1.15, "hydrogen_bonds_accepted": 1, "angle_from_the_leaving_atom": 118}, {"atoms": "Si2–O13", "group": "O(P)", "length_ang": 1.784, "bond_order": 0.5, "charge": -0.97, "hydrogen_bonds_accepted": 0, "angle_from_the_leaving_atom": 94}], "other_changing_bonds": [{"atoms": "O15–H36", "length_ang": 1.02, "bond_order": 0.68}, {"atoms": "O15–H38", "length_ang": 1.236, "bond_order": 0.4}, {"atoms": "O16–H38", "length_ang": 1.187, "bond_order": 0.44}]}, {"point": "intermediate 2", "what": "an adduct", "molecules": "Si₃H₁₅PN₄O₄ + 4 H₂O", "free_energy_at_25_C_kJ_per_mol": {"PBE0-D3(BJ)": -54.7, "r²SCAN-D4": -55.4}, "energy_without_thermal_terms_by_ωB97M-V_kJ_per_mol": -132.9, "centre": "Si2", "centre's_charge": 1.74, "centre's_neighbours": [{"atoms": "Si2–N7", "group": "NH₃, which leaves", "length_ang": 1.969, "bond_order": 0.46, "charge": -0.77, "hydrogen_bonds_accepted": 0}, {"atoms": "Si2–N1", "group": "NH₃", "length_ang": 1.968, "bond_order": 0.45, "charge": -0.77, "hydrogen_bonds_accepted": 0, "angle_from_the_leaving_atom": 174}, {"atoms": "Si2–N3", "group": "NH(Si)", "length_ang": 1.728, "bond_order": 0.79, "charge": -1.18, "hydrogen_bonds_accepted": 0, "angle_from_the_leaving_atom": 92}, {"atoms": "Si2–N5", "group": "NH(Si)", "length_ang": 1.729, "bond_order": 0.77, "charge": -1.18, "hydrogen_bonds_accepted": 0, "angle_from_the_leaving_atom": 91}, {"atoms": "Si2–O13", "group": "O(P)", "length_ang": 1.684, "bond_order": 0.63, "charge": -0.99, "hydrogen_bonds_accepted": 0, "angle_from_the_leaving_atom": 88}]}, {"point": "saddle 3", "what": "Between the two ends of its descents, Si2–O15 forms.", "unstable_mode_per_cm": "93i", "that_mode_mostly_changes": ["Si2–O15"], "free_energy_at_25_C_kJ_per_mol": {"PBE0-D3(BJ)": -13.1, "r²SCAN-D4": -17.8}, "energy_without_thermal_terms_by_ωB97M-V_kJ_per_mol": -100.2, "centre": "Si2", "centre's_charge": 1.71, "centre's_neighbours": [{"atoms": "Si2–N7", "group": "NH₃, which leaves", "length_ang": 1.938, "bond_order": 0.5, "charge": -0.75, "hydrogen_bonds_accepted": 0}, {"atoms": "Si2–N1", "group": "NH₃", "length_ang": 1.96, "bond_order": 0.47, "charge": -0.75, "hydrogen_bonds_accepted": 0, "angle_from_the_leaving_atom": 84}, {"atoms": "Si2–N3", "group": "NH(Si)", "length_ang": 1.753, "bond_order": 0.74, "charge": -1.17, "hydrogen_bonds_accepted": 0, "angle_from_the_leaving_atom": 154}, {"atoms": "Si2–N5", "group": "NH(Si)", "length_ang": 1.752, "bond_order": 0.71, "charge": -1.19, "hydrogen_bonds_accepted": 0, "angle_from_the_leaving_atom": 96}, {"atoms": "Si2–O13", "group": "O(P)", "length_ang": 1.747, "bond_order": 0.55, "charge": -0.96, "hydrogen_bonds_accepted": 0, "angle_from_the_leaving_atom": 89}, {"atoms": "Si2–O15", "group": "OH₂", "length_ang": 2.433, "bond_order": 0.17, "charge": -0.77, "hydrogen_bonds_accepted": 0, "angle_from_the_leaving_atom": 74}], "other_imaginary_modes_counted_as_real_per_cm": ["36i"]}, {"point": "intermediate 3", "what": "an adduct", "molecules": "Si₃H₁₇PN₄O₅ + 3 H₂O", "free_energy_at_25_C_kJ_per_mol": {"PBE0-D3(BJ)": -17.8, "r²SCAN-D4": -23.7}, "energy_without_thermal_terms_by_ωB97M-V_kJ_per_mol": -116.5, "centre": "Si2", "centre's_charge": 1.7, "centre's_neighbours": [{"atoms": "Si2–N7", "group": "NH₃, which leaves", "length_ang": 1.99, "bond_order": 0.45, "charge": -0.75, "hydrogen_bonds_accepted": 0}, {"atoms": "Si2–N1", "group": "NH₃", "length_ang": 1.99, "bond_order": 0.43, "charge": -0.75, "hydrogen_bonds_accepted": 0, "angle_from_the_leaving_atom": 83}, {"atoms": "Si2–N3", "group": "NH(Si)", "length_ang": 1.777, "bond_order": 0.68, "charge": -1.18, "hydrogen_bonds_accepted": 0, "angle_from_the_leaving_atom": 168}, {"atoms": "Si2–N5", "group": "NH(Si)", "length_ang": 1.781, "bond_order": 0.66, "charge": -1.18, "hydrogen_bonds_accepted": 0, "angle_from_the_leaving_atom": 93}, {"atoms": "Si2–O13", "group": "O(P)", "length_ang": 1.773, "bond_order": 0.53, "charge": -0.97, "hydrogen_bonds_accepted": 0, "angle_from_the_leaving_atom": 88}, {"atoms": "Si2–O15", "group": "OH₂", "length_ang": 1.937, "bond_order": 0.4, "charge": -0.7, "hydrogen_bonds_accepted": 0, "angle_from_the_leaving_atom": 83}]}, {"point": "saddle 4", "what": "Between the two ends of its descents, H35 moves from O14 to O11.", "unstable_mode_per_cm": "735i", "that_mode_mostly_changes": ["O14–H35", "O11–H35"], "free_energy_at_25_C_kJ_per_mol": {"PBE0-D3(BJ)": -25.5, "r²SCAN-D4": -29.9}, "energy_without_thermal_terms_by_ωB97M-V_kJ_per_mol": -96.5, "centre": "Si2", "centre's_charge": 1.69, "centre's_neighbours": [{"atoms": "Si2–N7", "group": "NH₃, which leaves", "length_ang": 2.0, "bond_order": 0.45, "charge": -0.75, "hydrogen_bonds_accepted": 0}, {"atoms": "Si2–N1", "group": "NH₃", "length_ang": 1.979, "bond_order": 0.45, "charge": -0.75, "hydrogen_bonds_accepted": 0, "angle_from_the_leaving_atom": 85}, {"atoms": "Si2–N3", "group": "NH(Si)", "length_ang": 1.8, "bond_order": 0.64, "charge": -1.18, "hydrogen_bonds_accepted": 0, "angle_from_the_leaving_atom": 92}, {"atoms": "Si2–N5", "group": "NH(Si)", "length_ang": 1.812, "bond_order": 0.64, "charge": -1.15, "hydrogen_bonds_accepted": 1, "angle_from_the_leaving_atom": 172}, {"atoms": "Si2–O13", "group": "O(P)", "length_ang": 1.811, "bond_order": 0.49, "charge": -0.99, "hydrogen_bonds_accepted": 0, "angle_from_the_leaving_atom": 84}, {"atoms": "Si2–O14", "group": "OH", "length_ang": 1.828, "bond_order": 0.49, "charge": -0.77, "hydrogen_bonds_accepted": 1, "angle_from_the_leaving_atom": 89}], "other_changing_bonds": [{"atoms": "O11–H35", "length_ang": 1.196, "bond_order": 0.43}, {"atoms": "O14–H35", "length_ang": 1.218, "bond_order": 0.4}]}, {"point": "intermediate 4", "what": "an adduct", "molecules": "Si₃H₁₇PN₄O₅ + 3 H₂O", "free_energy_at_25_C_kJ_per_mol": {"PBE0-D3(BJ)": -35.0, "r²SCAN-D4": -37.4}, "energy_without_thermal_terms_by_ωB97M-V_kJ_per_mol": -122.8, "centre": "Si2", "centre's_charge": 1.69, "centre's_neighbours": [{"atoms": "Si2–N7", "group": "NH₃, which leaves", "length_ang": 1.979, "bond_order": 0.46, "charge": -0.75, "hydrogen_bonds_accepted": 0}, {"atoms": "Si2–N1", "group": "NH₃", "length_ang": 1.995, "bond_order": 0.44, "charge": -0.75, "hydrogen_bonds_accepted": 0, "angle_from_the_leaving_atom": 86}, {"atoms": "Si2–N3", "group": "NH(Si)", "length_ang": 1.802, "bond_order": 0.63, "charge": -1.18, "hydrogen_bonds_accepted": 0, "angle_from_the_leaving_atom": 92}, {"atoms": "Si2–N5", "group": "NH(Si)", "length_ang": 1.821, "bond_order": 0.63, "charge": -1.15, "hydrogen_bonds_accepted": 1, "angle_from_the_leaving_atom": 92}, {"atoms": "Si2–O13", "group": "O(P)", "length_ang": 1.856, "bond_order": 0.46, "charge": -0.98, "hydrogen_bonds_accepted": 0, "angle_from_the_leaving_atom": 83}, {"atoms": "Si2–O14", "group": "OH", "length_ang": 1.776, "bond_order": 0.54, "charge": -0.85, "hydrogen_bonds_accepted": 1, "angle_from_the_leaving_atom": 170}]}, {"point": "saddle 5", "what": "Between the two ends of its descents, Si2–O13 breaks.", "unstable_mode_per_cm": "61i", "that_mode_mostly_changes": ["Si2–O13"], "free_energy_at_25_C_kJ_per_mol": {"PBE0-D3(BJ)": -3.5, "r²SCAN-D4": -7.4}, "energy_without_thermal_terms_by_ωB97M-V_kJ_per_mol": -88.2, "centre": "Si2", "centre's_charge": 1.72, "centre's_neighbours": [{"atoms": "Si2–N7", "group": "NH₃, which leaves", "length_ang": 1.931, "bond_order": 0.5, "charge": -0.74, "hydrogen_bonds_accepted": 0}, {"atoms": "Si2–N1", "group": "NH₃", "length_ang": 1.982, "bond_order": 0.47, "charge": -0.75, "hydrogen_bonds_accepted": 0, "angle_from_the_leaving_atom": 83}, {"atoms": "Si2–N3", "group": "NH(Si)", "length_ang": 1.734, "bond_order": 0.74, "charge": -1.19, "hydrogen_bonds_accepted": 0, "angle_from_the_leaving_atom": 102}, {"atoms": "Si2–N5", "group": "NH(Si)", "length_ang": 1.787, "bond_order": 0.68, "charge": -1.15, "hydrogen_bonds_accepted": 1, "angle_from_the_leaving_atom": 149}, {"atoms": "Si2–O13", "group": "O(P)", "length_ang": 2.7, "bond_order": 0.1, "charge": -1.05, "hydrogen_bonds_accepted": 1, "angle_from_the_leaving_atom": 70}, {"atoms": "Si2–O14", "group": "OH", "length_ang": 1.716, "bond_order": 0.63, "charge": -0.87, "hydrogen_bonds_accepted": 1, "angle_from_the_leaving_atom": 85}]}, {"point": "intermediate 5", "what": "an adduct", "molecules": "Si₃H₁₅N₄O⁺ + H₂PO₄⁻ + 3 H₂O", "free_energy_at_25_C_kJ_per_mol": {"PBE0-D3(BJ)": -51.4, "r²SCAN-D4": -52.3}, "energy_without_thermal_terms_by_ωB97M-V_kJ_per_mol": -128.8, "centre": "Si2", "centre's_charge": 1.73, "centre's_neighbours": [{"atoms": "Si2–N7", "group": "NH₃, which leaves", "length_ang": 1.964, "bond_order": 0.46, "charge": -0.76, "hydrogen_bonds_accepted": 0}, {"atoms": "Si2–N1", "group": "NH₃", "length_ang": 1.992, "bond_order": 0.43, "charge": -0.76, "hydrogen_bonds_accepted": 0, "angle_from_the_leaving_atom": 176}, {"atoms": "Si2–N3", "group": "NH(Si)", "length_ang": 1.728, "bond_order": 0.79, "charge": -1.17, "hydrogen_bonds_accepted": 0, "angle_from_the_leaving_atom": 92}, {"atoms": "Si2–N5", "group": "NH(Si)", "length_ang": 1.765, "bond_order": 0.69, "charge": -1.17, "hydrogen_bonds_accepted": 1, "angle_from_the_leaving_atom": 91}, {"atoms": "Si2–O14", "group": "OH", "length_ang": 1.661, "bond_order": 0.74, "charge": -0.89, "hydrogen_bonds_accepted": 1, "angle_from_the_leaving_atom": 91}]}, {"point": "saddle 6", "what": "Between the two ends of its descents, Si2–N7 breaks.", "unstable_mode_per_cm": "74i", "that_mode_mostly_changes": ["Si2–N7"], "free_energy_at_25_C_kJ_per_mol": {"PBE0-D3(BJ)": -18.9, "r²SCAN-D4": -24.2}, "energy_without_thermal_terms_by_ωB97M-V_kJ_per_mol": -104.2, "centre": "Si2", "centre's_charge": 1.78, "centre's_neighbours": [{"atoms": "Si2–N7", "group": "NH₃, which leaves", "length_ang": 2.655, "bond_order": 0.15, "charge": -0.83, "hydrogen_bonds_accepted": 0}, {"atoms": "Si2–N1", "group": "NH₃", "length_ang": 1.841, "bond_order": 0.55, "charge": -0.79, "hydrogen_bonds_accepted": 0, "angle_from_the_leaving_atom": 74}, {"atoms": "Si2–N3", "group": "NH(Si)", "length_ang": 1.706, "bond_order": 0.82, "charge": -1.18, "hydrogen_bonds_accepted": 0, "angle_from_the_leaving_atom": 83}, {"atoms": "Si2–N5", "group": "NH(Si)", "length_ang": 1.703, "bond_order": 0.83, "charge": -1.18, "hydrogen_bonds_accepted": 0, "angle_from_the_leaving_atom": 79}, {"atoms": "Si2–O16", "group": "OH", "length_ang": 1.667, "bond_order": 0.7, "charge": -0.89, "hydrogen_bonds_accepted": 1, "angle_from_the_leaving_atom": 173}]}, {"point": "the products' complex", "molecules": "Si₃H₁₂N₃O⁺ + HPO₄²⁻ + NH₄⁺ + 3 H₂O", "free_energy_at_25_C_kJ_per_mol": {"PBE0-D3(BJ)": -80.6, "r²SCAN-D4": -81.4}, "energy_without_thermal_terms_by_ωB97M-V_kJ_per_mol": -141.0, "centre": "Si2", "centre's_charge": 1.82, "centre's_neighbours": [{"atoms": "Si2–N7", "group": "NH₄, which leaves", "length_ang": 4.595, "bond_order": 0, "charge": -0.62, "hydrogen_bonds_accepted": 0}, {"atoms": "Si2–N1", "group": "NH₃", "length_ang": 1.831, "bond_order": 0.55, "charge": -0.82, "hydrogen_bonds_accepted": 0}, {"atoms": "Si2–N3", "group": "NH(Si)", "length_ang": 1.697, "bond_order": 0.82, "charge": -1.2, "hydrogen_bonds_accepted": 0}, {"atoms": "Si2–N5", "group": "NH(Si)", "length_ang": 1.7, "bond_order": 0.83, "charge": -1.19, "hydrogen_bonds_accepted": 0}, {"atoms": "Si2–O8", "group": "OH", "length_ang": 1.619, "bond_order": 0.82, "charge": -0.94, "hydrogen_bonds_accepted": 0}]}], "other_minima": [{"point": "intermediate 6", "what": "an adduct", "molecules": "Si₃H₁₇PN₄O₅ + 3 H₂O", "free_energy_at_25_C_kJ_per_mol": {"ωB97M-V": -73.8, "PBE0-D3(BJ)": -73.7, "r²SCAN-D4": -74.9}, "energy_without_thermal_terms_by_ωB97M-V_kJ_per_mol": -173.4, "centre": "Si2", "centre's_charge": 1.72, "centre's_neighbours": [{"atoms": "Si2–N7", "group": "NH₃, which leaves", "length_ang": 1.973, "bond_order": 0.45, "charge": -0.75, "hydrogen_bonds_accepted": 0}, {"atoms": "Si2–N1", "group": "NH₃", "length_ang": 1.978, "bond_order": 0.46, "charge": -0.75, "hydrogen_bonds_accepted": 0, "angle_from_the_leaving_atom": 89}, {"atoms": "Si2–N3", "group": "NH(Si)", "length_ang": 1.788, "bond_order": 0.65, "charge": -1.17, "hydrogen_bonds_accepted": 0, "angle_from_the_leaving_atom": 93}, {"atoms": "Si2–N5", "group": "NH₂(Si)", "length_ang": 1.984, "bond_order": 0.44, "charge": -0.92, "hydrogen_bonds_accepted": 0, "angle_from_the_leaving_atom": 173}, {"atoms": "Si2–O13", "group": "O(P)", "length_ang": 1.759, "bond_order": 0.53, "charge": -0.99, "hydrogen_bonds_accepted": 0, "angle_from_the_leaving_atom": 88}, {"atoms": "Si2–O14", "group": "OH", "length_ang": 1.731, "bond_order": 0.61, "charge": -0.95, "hydrogen_bonds_accepted": 0, "angle_from_the_leaving_atom": 91}]}], "ways_into_side_wells": [{"from": "intermediate 4", "to": "intermediate 6", "point": "saddle 7", "what": "Between the two ends of its descents, H18 moves from O9 to O8 and H32 moves from O8 to N5.", "unstable_mode_per_cm": "823i", "that_mode_mostly_changes": ["O9–H18", "O8–H18", "N5–H32", "O8–H32"], "free_energy_at_25_C_kJ_per_mol": {"ωB97M-V": -16.9, "PBE0-D3(BJ)": -27.6, "r²SCAN-D4": -34.2}, "energy_without_thermal_terms_by_ωB97M-V_kJ_per_mol": -98.9, "centre": "Si2", "centre's_charge": 1.69, "centre's_neighbours": [{"atoms": "Si2–N7", "group": "NH₃, which leaves", "length_ang": 1.994, "bond_order": 0.44, "charge": -0.74, "hydrogen_bonds_accepted": 0}, {"atoms": "Si2–N1", "group": "NH₃", "length_ang": 1.968, "bond_order": 0.46, "charge": -0.75, "hydrogen_bonds_accepted": 0, "angle_from_the_leaving_atom": 87}, {"atoms": "Si2–N3", "group": "NH(Si)", "length_ang": 1.804, "bond_order": 0.63, "charge": -1.18, "hydrogen_bonds_accepted": 0, "angle_from_the_leaving_atom": 90}, {"atoms": "Si2–N5", "group": "NH(Si)", "length_ang": 1.865, "bond_order": 0.58, "charge": -1.09, "hydrogen_bonds_accepted": 1, "angle_from_the_leaving_atom": 174}, {"atoms": "Si2–O13", "group": "O(P)", "length_ang": 1.817, "bond_order": 0.49, "charge": -1.0, "hydrogen_bonds_accepted": 0, "angle_from_the_leaving_atom": 85}, {"atoms": "Si2–O14", "group": "OH", "length_ang": 1.767, "bond_order": 0.56, "charge": -0.86, "hydrogen_bonds_accepted": 1, "angle_from_the_leaving_atom": 86}], "other_changing_bonds": [{"atoms": "N5–H32", "length_ang": 1.455, "bond_order": 0.3}, {"atoms": "O8–H18", "length_ang": 1.154, "bond_order": 0.47}, {"atoms": "O8–H32", "length_ang": 1.111, "bond_order": 0.54}, {"atoms": "O9–H18", "length_ang": 1.271, "bond_order": 0.37}]}], "net_reaction": {"about": "That bond's reaction with the neutral reagent, between separate molecules in the continuum with no explicit water, each at 1 mol/L but for water, which is pure. Against eight measured equilibria, ωB97M-V's net reactions are 28 kJ/mol (109%) too favourable for the four in which HF replaces a borate's OH, and 6 (47%) off on average for the rest.", "smiles": "N[Si](N)(N[SiH3])N[SiH3] + O >> N + N[Si](O)(N[SiH3])N[SiH3]", "free_energy_at_25_C_kJ_per_mol": {"ωB97M-V": -49.8, "PBE0-D3(BJ)": -46.9, "r²SCAN-D4": -51.9, "CCSD(T)": -48.9}, "energy_without_thermal_terms_by_ωB97M-V_kJ_per_mol": -38.3}, "other_saddles_or_held_points": {"about": "These are the structures' own B3LYP-D4 energies, with no thermal terms, above the reactants' complex. None is on the paths above.", "list": [{"between": ["intermediate 5", "an adduct"], "is_a_saddle": true, "energy_kJ_per_mol": -16.1, "changing_bonds_ang": ["N–H 1.28", "O–H 1.23"]}, {"between": ["intermediate 6", "an adduct"], "is_a_saddle": true, "energy_kJ_per_mol": 9.5, "changing_bonds_ang": ["Si–O 2.59"]}, {"between": ["the products' complex", "an adduct"], "is_a_saddle": false, "energy_kJ_per_mol": 20.8, "changing_bonds_ang": ["Si–N 2.40"]}, {"between": ["intermediate 6", "intermediate 5"], "is_a_saddle": true, "energy_kJ_per_mol": 22.8, "changing_bonds_ang": ["Si–O 2.84", "N–H 1.07", "O–H 1.61"]}, {"between": ["intermediate 5", "an adduct"], "is_a_saddle": true, "energy_kJ_per_mol": 27.9, "changing_bonds_ang": ["N–H 1.22", "O–H 1.30", "O–H 1.41", "O–H 1.08", "O–H 1.39", "O–H 1.07"]}, {"between": ["the reactants' complex", "an adduct"], "is_a_saddle": true, "energy_kJ_per_mol": 28.1, "changing_bonds_ang": ["Si–O 2.68"]}, {"between": ["the reactants' complex", "an adduct"], "is_a_saddle": true, "energy_kJ_per_mol": 29.4, "changing_bonds_ang": ["Si–O 2.96"]}]}, "starts_in_the_search": 8992, "doubts": ["Some of these results are doubtful; see the notes after them."], "series": ["Si–NH₂, with NH₂ or NHSiH₃ on the centre, in which what changes is the number of NHSiH₃ groups on the centre", "Si(NHSiH₃)₂(NH₂)–NH₂ with each etchant"], "structures_ang": {"the separate cluster": ["N -2.078 -1.458 -0.126", "Si -0.740 -0.382 -0.084", "N -0.831 1.268 -0.572", "N 0.408 -1.050 -1.188", "Si 1.712 -0.251 -1.990", "N -0.308 -0.267 1.584", "Si 0.581 0.983 2.375", "H -2.837 -1.350 0.543", "H -2.434 -1.792 -1.020", "H -0.946 1.498 -1.558", "H -1.343 1.936 0.000", "H 0.391 -2.064 -1.290", "H 2.580 0.507 -1.050", "H 2.537 -1.284 -2.667", "H 1.243 0.717 -3.017", "H -0.499 -1.092 2.153", "H 1.868 1.288 1.695", "H -0.177 2.261 2.452", "H 0.874 0.532 3.760"], "the reactants' complex": ["N 0.938 -1.367 -0.256", "Si 1.226 0.159 0.713", "N 2.771 0.788 0.402", "Si 3.331 1.923 -0.794", "N 1.076 -0.346 2.327", "Si 1.947 0.127 3.748", "N 0.046 1.217 0.041", "O -4.112 0.746 -0.929", "O -1.553 -1.710 2.522", "P -2.373 -1.525 1.285", "O -2.796 0.012 1.231", "O -1.762 -1.951 -0.028", "O -3.762 -2.344 1.370", "O 1.607 -0.961 -3.009", "O -0.206 1.050 -2.740", "O -2.368 -0.704 -2.392", "H -0.074 -1.660 -0.220", "H 1.485 -2.156 0.107", "H 3.528 0.338 0.922", "H 2.294 2.958 -1.007", "H 3.623 1.278 -2.101", "H 4.579 2.543 -0.289", "H 0.205 -0.871 2.514", "H 1.585 1.485 4.237", "H 3.404 0.128 3.467", "H 1.641 -0.850 4.820", "H 0.152 2.200 0.300", "H -0.928 0.955 0.222", "H -3.556 0.241 -1.582", "H -5.001 0.366 -0.997", "H -4.258 -2.188 2.191", "H -3.344 0.282 0.428", "H 1.197 -1.255 -1.264", "H 1.021 -0.168 -3.067", "H 2.508 -0.612 -3.084", "H -0.072 1.224 -1.768", "H -0.270 1.916 -3.168", "H -1.629 -0.086 -2.584", "H -2.100 -1.180 -1.569"], "saddle 1": ["N 0.851 -1.028 -0.407", "Si 1.153 0.378 0.774", "N 2.736 0.851 0.195", "Si 4.271 0.116 0.464", "N 1.540 -0.195 2.340", "Si 0.618 -1.110 3.488", "N 0.238 1.758 0.274", "O -4.515 0.709 -1.447", "O -0.859 -0.277 1.532", "P -2.153 -0.732 0.903", "O -3.046 0.559 0.700", "O -2.019 -1.541 -0.355", "O -2.946 -1.658 1.948", "O 1.634 -0.155 -3.061", "O -0.360 1.628 -2.466", "O -2.362 -0.280 -2.758", "H -0.137 -1.324 -0.508", "H 1.375 -1.858 -0.107", "H 2.729 1.499 -0.593", "H 4.307 -1.323 0.076", "H 4.652 0.168 1.902", "H 5.291 0.843 -0.330", "H 2.474 0.053 2.664", "H 0.099 -2.397 2.969", "H -0.463 -0.380 4.194", "H 1.619 -1.461 4.542", "H 0.760 2.635 0.266", "H -0.673 1.902 0.703", "H -3.812 0.374 -2.066", "H -5.243 0.072 -1.513", "H -3.057 -1.261 2.829", "H -3.679 0.562 -0.092", "H 1.200 -0.789 -1.359", "H 1.332 -0.759 -3.756", "H 0.933 0.538 -3.001", "H -0.177 1.705 -1.486", "H -0.435 2.536 -2.796", "H -1.691 0.439 -2.726", "H -2.186 -0.798 -1.936"], "intermediate 1": ["N -1.512 1.276 -2.652", "Si -0.527 0.786 -0.956", "N -0.470 2.461 -0.508", "Si 0.365 3.161 0.830", "N -1.917 -0.178 -0.463", "Si -2.579 -0.117 1.150", "N 0.708 0.067 -1.957", "O 3.218 -2.895 -1.021", "O 1.811 0.063 2.586", "P 1.437 -0.530 1.179", "O 0.833 -1.949 1.498", "O 2.665 -0.595 0.331", "O 0.312 0.351 0.594", "O -0.201 0.563 4.190", "O 0.823 -2.713 -2.445", "O -0.804 -2.839 -0.276", "H -1.739 0.454 -3.222", "H -0.970 1.904 -3.254", "H -0.927 3.139 -1.115", "H 1.816 2.849 0.852", "H 0.224 4.637 0.686", "H -0.190 2.794 2.158", "H -1.274 -1.982 -0.430", "H -4.024 -0.441 1.034", "H -1.955 -1.113 2.052", "H -2.444 1.218 1.781", "H 1.627 -0.012 -1.520", "H 0.825 0.439 -2.898", "H 3.067 -2.056 -0.518", "H 4.027 -2.743 -1.531", "H 0.086 0.813 5.083", "H -2.658 -0.273 -1.159", "H -2.400 1.751 -2.462", "H -0.654 1.350 3.845", "H 0.199 -2.343 0.791", "H 0.703 -1.731 -2.349", "H 1.039 0.246 3.211", "H -0.242 -2.943 -1.088", "H 1.703 -2.869 -2.028"], "saddle 2": ["N -1.573 1.206 -2.399", "Si -0.726 0.711 -0.614", "N -0.763 2.383 -0.162", "Si -0.156 3.074 1.298", "N -2.142 -0.302 -0.280", "Si -3.010 -0.177 1.235", "N 0.596 0.018 -1.537", "O 2.846 -2.955 -0.475", "O 1.195 -0.051 3.125", "P 0.978 -0.694 1.662", "O 0.353 -2.041 1.919", "O 2.300 -0.715 0.923", "O -0.015 0.292 0.967", "O 3.599 1.535 0.126", "O 0.549 -2.674 -1.817", "O -1.089 -2.880 -0.052", "H -1.717 0.393 -3.008", "H -1.002 1.868 -2.935", "H -1.172 3.056 -0.807", "H 1.302 2.860 1.498", "H -0.375 4.543 1.189", "H -0.840 2.610 2.530", "H -1.577 -2.012 -0.196", "H -4.397 -0.640 0.971", "H -2.418 -1.040 2.281", "H -3.067 1.210 1.756", "H 1.478 -0.024 -1.024", "H 0.780 0.412 -2.459", "H 2.712 -2.126 0.059", "H 3.652 -2.802 -0.990", "H 3.113 0.730 0.434", "H -2.803 -0.389 -1.054", "H -2.492 1.646 -2.284", "H 3.025 2.270 0.389", "H -0.530 -2.664 0.771", "H 0.532 -1.654 -1.826", "H 1.711 0.772 3.117", "H -0.293 -2.870 -0.933", "H 1.434 -2.880 -1.399"], "intermediate 2": ["N -2.248 -0.329 -0.572", "Si -0.476 -0.781 0.154", "N -1.094 -2.250 0.821", "Si -0.382 -3.596 1.647", "N 0.259 -0.673 -1.407", "Si -0.310 -1.021 -3.005", "N 1.288 -1.043 0.990", "O -1.927 2.410 -1.480", "O 1.560 1.821 0.878", "P 0.143 1.965 1.379", "O 0.131 2.025 2.978", "O -0.656 3.132 0.882", "O -0.645 0.615 1.080", "O 2.357 1.955 -1.676", "O 0.221 2.610 -3.246", "O 1.025 -0.358 3.887", "H -2.209 0.610 -1.017", "H -2.923 -0.245 0.195", "H -2.085 -2.414 0.644", "H 0.059 -3.253 3.025", "H 0.817 -4.104 0.929", "H -1.403 -4.667 1.720", "H 1.273 -0.572 -1.398", "H -0.825 -2.414 -3.121", "H 0.829 -0.852 -3.936", "H -1.423 -0.129 -3.414", "H 1.834 -0.189 0.805", "H 1.837 -1.839 0.653", "H -1.194 2.476 -2.135", "H -1.518 2.718 -0.637", "H 1.242 -1.087 2.020", "H 0.492 1.194 3.391", "H -2.667 -0.985 -1.239", "H 2.051 1.923 -0.730", "H 1.017 2.403 -2.691", "H 0.342 3.531 -3.521", "H 3.055 2.626 -1.696", "H 1.806 -0.364 4.463", "H 0.346 -0.847 4.379"], "saddle 3": ["N -0.236 2.749 1.481", "Si 0.039 0.848 1.087", "N -1.675 0.569 1.324", "Si -2.421 -0.943 1.662", "N 0.883 0.526 2.588", "Si 1.798 -0.874 2.978", "N 1.588 1.469 0.101", "O -2.537 -0.299 -2.081", "O 1.340 -2.915 -0.243", "P 0.722 -1.552 -0.840", "O 1.795 -0.790 -1.581", "O -0.474 -1.989 -1.642", "O 0.296 -0.754 0.440", "O -0.204 -2.253 -4.353", "O -0.791 1.591 -1.077", "O 0.871 1.143 -3.253", "H -0.849 2.873 2.293", "H -0.690 3.224 0.693", "H -2.306 1.366 1.352", "H -2.615 -1.832 0.486", "H -1.664 -1.731 2.668", "H -3.773 -0.657 2.215", "H 0.716 1.163 3.364", "H 2.844 -1.153 1.955", "H 1.008 -2.127 3.122", "H 2.476 -0.628 4.279", "H 1.461 2.327 -0.442", "H 1.909 0.742 -0.565", "H -1.826 -0.970 -1.915", "H -3.298 -0.606 -1.566", "H -0.288 -2.184 -3.371", "H -0.369 -3.187 -4.547", "H 0.624 3.266 1.689", "H 2.354 1.641 0.759", "H 1.583 1.787 -3.385", "H -1.536 0.990 -1.309", "H 2.173 -2.786 0.242", "H 1.282 0.405 -2.736", "H -0.206 1.550 -1.871"], "intermediate 3": ["N -0.329 2.593 1.178", "Si -0.103 0.666 0.738", "N -1.804 0.356 1.148", "Si -2.346 -0.345 2.611", "N 0.583 0.327 2.346", "Si 1.529 -1.031 2.795", "N 1.648 1.275 0.013", "O -2.437 -0.610 -1.975", "O 1.436 -3.126 -0.395", "P 0.824 -1.778 -1.036", "O 1.924 -1.010 -1.737", "O -0.318 -2.251 -1.902", "O 0.310 -0.972 0.197", "O -0.240 -1.308 -4.531", "O -0.727 1.143 -1.033", "O 0.879 1.016 -3.153", "H -0.988 2.681 1.956", "H -0.741 3.109 0.395", "H -2.540 0.606 0.493", "H -1.789 -1.695 2.896", "H -2.098 0.477 3.831", "H -3.826 -0.500 2.501", "H 0.509 1.049 3.060", "H 2.723 -1.235 1.924", "H 0.799 -2.325 2.808", "H 2.029 -0.793 4.178", "H 1.628 2.125 -0.559", "H 2.068 0.538 -0.574", "H -1.740 -1.320 -1.939", "H -3.102 -0.866 -1.318", "H -0.264 -1.718 -3.637", "H 0.089 -0.411 -4.345", "H 0.521 3.098 1.452", "H 2.291 1.455 0.788", "H 1.512 1.713 -3.381", "H -1.459 0.534 -1.370", "H 2.240 -2.978 0.130", "H 1.408 0.280 -2.743", "H -0.098 1.229 -1.808"], "saddle 4": ["N -2.105 0.262 0.397", "Si -0.134 0.101 0.436", "N 0.023 1.217 1.840", "Si -0.948 2.441 2.545", "N -0.252 -1.413 1.425", "Si -0.316 -1.416 3.150", "N -0.159 1.635 -0.848", "O -1.489 1.025 -3.483", "O 0.718 -3.049 -1.901", "P 0.585 -1.489 -2.176", "O 1.993 -0.854 -1.965", "O 0.017 -1.294 -3.543", "O -0.320 -0.903 -1.060", "O 1.683 0.019 0.244", "O 1.669 -3.258 0.558", "O 2.266 1.789 -2.872", "H -2.522 0.098 1.317", "H 1.112 -3.229 -0.989", "H 0.957 1.198 2.251", "H -1.161 3.615 1.644", "H -0.294 2.927 3.785", "H -2.313 1.948 2.878", "H -0.841 -2.131 1.001", "H 0.949 -0.922 3.748", "H -1.438 -0.651 3.762", "H -0.491 -2.833 3.582", "H 0.773 1.817 -1.240", "H -0.460 2.515 -0.422", "H -2.425 0.776 -3.486", "H 2.199 0.830 -2.672", "H 1.095 -2.537 0.948", "H -0.999 0.171 -3.564", "H -2.504 1.140 0.047", "H 2.164 0.841 0.422", "H 1.986 -0.402 -0.858", "H -0.759 1.467 -1.672", "H -2.471 -0.471 -0.218", "H 1.639 1.929 -3.598", "H 2.572 -2.905 0.583"], "intermediate 4": ["N 0.357 1.923 -0.566", "Si -0.040 0.271 0.479", "N -0.284 1.221 1.990", "Si 0.940 1.900 2.979", "N -0.442 -1.342 1.222", "Si -1.024 -1.492 2.842", "N -1.917 0.545 -0.086", "O 1.618 -3.164 0.794", "O 1.331 -2.692 -1.764", "P 1.209 -1.141 -2.058", "O 2.563 -0.473 -1.574", "O 1.014 -0.960 -3.523", "O 0.092 -0.558 -1.177", "O 1.717 0.201 0.732", "O -1.718 1.950 -2.662", "O -1.244 0.070 -4.567", "H -0.213 2.028 -1.418", "H 1.488 -2.920 -0.789", "H -1.225 1.515 2.241", "H 1.860 0.896 3.579", "H 0.273 2.614 4.104", "H 1.806 2.897 2.285", "H -0.897 -1.990 0.577", "H 0.018 -1.175 3.848", "H -2.241 -0.699 3.173", "H -1.398 -2.924 3.036", "H -2.487 1.034 0.609", "H -2.368 -0.361 -0.236", "H 2.470 -2.834 1.119", "H -1.911 -0.632 -4.566", "H -1.602 1.293 -3.396", "H 0.941 -2.480 1.076", "H 0.201 2.757 0.005", "H 1.978 -0.482 1.364", "H 2.435 -0.163 -0.609", "H -2.017 1.064 -0.973", "H 1.337 1.952 -0.859", "H -0.427 -0.349 -4.189", "H -2.197 2.699 -3.045"], "saddle 5": ["N -2.189 1.309 -0.269", "Si -0.321 0.846 0.206", "N -0.319 1.741 1.691", "Si 1.075 2.212 2.592", "N -0.906 -0.804 0.567", "Si -1.193 -1.293 2.209", "N 0.095 2.216 -1.090", "O 0.784 -2.897 -0.288", "O 0.906 -2.307 -2.840", "P 0.784 -0.726 -3.053", "O 2.095 -0.106 -2.361", "O 0.847 -0.468 -4.522", "O -0.411 -0.202 -2.281", "O 1.351 0.470 0.113", "O -3.017 -0.600 -2.440", "O 2.653 -1.648 1.377", "H -2.801 1.081 0.521", "H 0.889 -2.577 -1.867", "H -1.206 2.081 2.061", "H 0.601 2.993 3.764", "H 2.006 3.069 1.810", "H 1.863 1.057 3.093", "H -1.611 -1.160 -0.081", "H 0.066 -1.215 2.985", "H -2.225 -0.491 2.923", "H -1.660 -2.703 2.185", "H -0.362 3.111 -0.891", "H -0.180 1.913 -2.031", "H 1.612 -2.682 0.187", "H 3.615 -1.528 1.343", "H -3.230 -1.428 -1.983", "H 0.185 -2.154 -0.007", "H -2.371 2.293 -0.490", "H 1.677 -0.308 0.614", "H 1.922 0.119 -1.399", "H 1.102 2.398 -1.116", "H -2.549 0.750 -1.062", "H 2.446 -1.781 2.315", "H -2.024 -0.578 -2.484"], "intermediate 5": ["N 0.510 1.973 -2.328", "Si 0.693 0.445 -1.064", "N 2.236 0.067 -1.743", "Si 3.372 -1.230 -1.549", "N 0.623 1.544 0.315", "Si 2.045 1.922 1.264", "N 0.765 -1.101 0.146", "O -0.192 -3.143 2.925", "O -1.694 -1.287 1.606", "P -2.317 -0.090 2.307", "O -3.503 0.488 1.407", "O -2.853 -0.301 3.682", "O -1.219 1.076 2.369", "O -0.755 -0.072 -1.693", "O -2.152 -2.209 -0.848", "O -2.874 1.503 -0.956", "H -0.371 2.478 -2.188", "H -3.066 -2.085 -1.146", "H 2.567 0.733 -2.442", "H 2.763 -2.549 -1.862", "H 4.499 -0.973 -2.475", "H 3.885 -1.313 -0.156", "H -0.600 1.136 1.586", "H 2.651 0.644 1.707", "H 1.630 2.723 2.439", "H 3.064 2.689 0.502", "H -0.097 -1.125 0.728", "H 1.545 -1.101 0.812", "H -0.774 -2.467 2.499", "H -3.247 0.835 0.499", "H 0.106 2.402 0.103", "H -0.714 -3.485 3.665", "H 0.502 1.660 -3.304", "H -2.144 0.954 -1.328", "H -1.195 -0.918 -1.408", "H 0.792 -2.007 -0.334", "H 1.260 2.667 -2.243", "H -3.601 1.430 -1.593", "H -2.139 -1.913 0.100"], "saddle 6": ["N -0.656 -1.020 0.550", "Si 1.022 -0.451 0.045", "N 1.571 0.823 1.038", "Si 2.277 0.983 2.610", "N 1.978 -1.726 -0.555", "Si 2.539 -1.911 -2.191", "N 1.376 -1.894 2.245", "O -2.169 2.058 0.801", "O -1.356 -0.544 -2.956", "P -2.598 0.336 -2.448", "O -2.797 0.106 -0.971", "O -3.825 -0.385 -3.190", "O -2.454 1.758 -2.909", "O -0.418 2.760 -1.313", "O -1.618 0.337 2.879", "O 0.660 0.308 -1.393", "H -0.743 -2.041 0.560", "H -0.921 -0.675 1.498", "H 1.571 1.708 0.528", "H 3.464 0.115 2.802", "H 2.697 2.401 2.735", "H 1.319 0.684 3.706", "H 2.329 -2.425 0.094", "H 3.393 -3.124 -2.206", "H 1.426 -2.100 -3.154", "H 3.346 -0.754 -2.653", "H 0.859 -1.637 3.089", "H 1.022 -2.817 1.977", "H -2.488 1.385 0.143", "H -2.902 2.682 0.911", "H -1.402 -0.660 -0.088", "H 2.345 -2.046 2.537", "H -3.899 -0.167 -4.134", "H -1.115 2.546 -1.979", "H -0.912 2.690 -0.467", "H -1.831 1.063 2.245", "H -0.906 0.685 3.436", "H -0.523 -0.306 -2.462", "H 0.339 1.254 -1.361"], "the products' complex": ["N -1.147 -0.053 -1.265", "Si -0.399 -1.584 -0.596", "N -0.651 -1.605 1.082", "Si -2.094 -1.873 2.001", "N -1.199 -2.869 -1.370", "Si -1.690 -3.111 -3.020", "N -0.104 1.591 2.712", "O 1.164 -1.430 -0.989", "O 1.814 2.370 -1.875", "P 1.653 2.036 -0.295", "O 0.147 1.956 0.000", "O 2.350 3.177 0.418", "O 2.329 0.673 -0.052", "O 0.483 0.643 -3.562", "O 1.847 -0.452 2.354", "O 1.620 3.863 2.904", "H -0.888 0.111 -2.254", "H -2.168 -0.008 -1.185", "H 0.185 -1.360 1.630", "H -2.217 -0.842 3.064", "H -2.117 -3.206 2.658", "H -3.252 -1.781 1.078", "H -1.287 -3.703 -0.782", "H -3.079 -3.629 -3.074", "H -0.812 -4.077 -3.729", "H -1.613 -1.798 -3.701", "H -0.202 1.695 1.669", "H 0.366 2.454 3.050", "H -0.730 0.779 -0.744", "H 1.659 -0.607 -0.649", "H 1.350 1.730 -2.470", "H -1.007 1.451 3.171", "H 2.123 -0.026 1.497", "H 1.029 -0.120 -3.812", "H 0.237 1.060 -4.403", "H 2.664 -0.628 2.843", "H 0.527 0.782 2.871", "H 1.218 4.743 2.856", "H 1.891 3.648 1.967"], "intermediate 6": ["N 1.866 -1.281 0.181", "Si 0.774 -0.067 -0.935", "N -0.287 1.011 -1.889", "Si -1.187 2.339 -1.273", "N -0.525 -1.566 -0.959", "Si -1.972 -1.327 -2.000", "N 2.175 1.308 -0.744", "O -3.330 0.021 1.700", "O 0.221 -0.808 2.623", "P 0.169 0.613 2.092", "O -1.176 1.338 2.562", "O 1.308 1.503 2.517", "O 0.025 0.563 0.527", "O 1.607 -0.780 -2.274", "O 3.719 0.600 1.732", "O -1.782 -2.216 1.632", "H 2.119 -2.128 -0.334", "H 4.413 1.249 1.922", "H -0.143 1.038 -2.897", "H -1.729 3.086 -2.444", "H -0.371 3.307 -0.483", "H -2.344 1.957 -0.426", "H -0.036 -2.407 -1.286", "H -1.566 -1.068 -3.392", "H -2.690 -2.629 -1.958", "H -2.850 -0.298 -1.420", "H 2.672 1.437 -1.629", "H 2.889 1.134 -0.020", "H -2.901 -0.869 1.636", "H -1.015 -1.780 2.106", "H -0.868 -1.814 -0.013", "H -3.462 0.301 0.780", "H 1.363 -1.564 1.034", "H 1.484 -0.333 -3.121", "H -2.011 0.875 2.256", "H 1.753 2.210 -0.508", "H 2.746 -0.869 0.512", "H -1.940 -3.064 2.072", "H 2.883 0.976 2.119"], "saddle 7": ["N -1.995 0.245 -0.087", "Si -0.086 0.104 0.373", "N -0.289 1.220 1.775", "Si 0.963 2.074 2.578", "N -0.414 -1.455 1.343", "Si -0.814 -1.358 3.044", "N 0.214 1.660 -0.837", "O 1.392 -3.197 0.847", "O 1.371 -2.967 -1.565", "P 1.084 -1.532 -2.042", "O 2.399 -0.647 -1.792", "O 0.727 -1.451 -3.498", "O -0.012 -0.900 -1.140", "O 1.669 0.082 0.580", "O -2.690 1.659 -2.573", "O -0.323 1.030 -3.814", "H -2.366 -0.678 -0.328", "H 1.424 -3.116 -0.304", "H -1.222 1.555 2.005", "H 1.937 1.200 3.284", "H 0.329 2.947 3.606", "H 1.767 2.966 1.692", "H -1.093 -2.052 0.861", "H 0.341 -0.882 3.835", "H -2.017 -0.547 3.359", "H -1.113 -2.751 3.486", "H -0.398 2.444 -0.597", "H 0.088 1.471 -1.840", "H 2.261 -2.932 1.190", "H -0.010 1.442 -4.632", "H -1.875 1.454 -3.091", "H 0.660 -2.415 1.140", "H -2.574 0.591 0.683", "H 1.990 -0.546 1.240", "H 2.362 -0.305 -0.845", "H 1.169 2.006 -0.721", "H -2.207 0.842 -0.908", "H 0.057 0.111 -3.802", "H -2.706 2.626 -2.509"]}, "notes_on_the_results": {"doubts": ["A side branch leads to intermediate 6, with another of the molecules bound to the centre. By a scan on the learned potential, with ωB97M-V's energy at its top, breaking the named bond from there, or one like it, is easier than returning to the path. That rival reaction may well be the main one, and the barrier leaves its branch out."]}, "run_times": ["search by a learned potential (OrbMol-v2) plus a model of solvation (39 atoms): 1,171 s on 32 vCPUs (AMD EPYC).", "convergence of saddles, with the descents to their ends, by B3LYP-D4 in C-PCM water, in PySCF, 13 runs (39 atoms): 523 to 2,099 s each on 16 vCPUs (AMD EPYC, Intel Xeon).", "relaxation of the lowest candidates by B3LYP-D4 in C-PCM water, in PySCF, 11 runs (39 atoms): 90 to 1,442 s each on 16 vCPUs (AMD EPYC).", "vibrations by B3LYP-D4 in C-PCM water, in PySCF, 30 runs (39 atoms): 902 to 2,059 s each on 32 vCPUs (AMD EPYC, Intel Xeon).", "def2-TZVPD single points in PySCF, in four functionals in SMD water, and in ωB97M-V also in C-PCM and a vacuum, 21 runs (39 atoms): 1,464 to 2,645 s each on 8 vCPUs (AMD EPYC, Intel Xeon).", "search by a learned potential (OrbMol-v2) plus a model of solvation, 5 runs (18 to 39 atoms): 270 to 1,362 s each on 16 vCPUs (AMD EPYC, Intel Xeon).", "relaxed scan of a bond by B3LYP-D4 in C-PCM water, in PySCF (39 atoms): 989 s on 16 vCPUs (Intel Xeon).", "relaxation of the lowest candidates by B3LYP-D4 in C-PCM water, in PySCF, 4 runs (18 to 20 atoms): 146 to 219 s each on 8 vCPUs (AMD EPYC).", "vibrations by B3LYP-D4 in C-PCM water, in PySCF, 4 runs (18 to 20 atoms): 224 to 352 s each on 16 vCPUs (AMD EPYC, Intel Xeon).", "def2-TZVPD single points in PySCF, in four functionals in SMD water, and in ωB97M-V also in C-PCM and a vacuum, 6 runs (3 to 20 atoms): 14 to 464 s each on 4 vCPUs (AMD EPYC, Intel Xeon).", "search by a learned potential (OrbMol-v2) plus a model of solvation, 2 runs (3 to 4 atoms): 10 to 14 s each on 4 vCPUs (AMD EPYC).", "relaxation of the lowest candidates by B3LYP-D4 in C-PCM water, in PySCF, 2 runs (3 to 4 atoms): 17 to 19 s each on 4 vCPUs (AMD EPYC, Intel Xeon).", "vibrations by B3LYP-D4 in C-PCM water, in PySCF, 2 runs (3 to 4 atoms): 7 to 12 s each on 4 vCPUs (AMD EPYC)."]}